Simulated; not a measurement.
{"formula": "RaGaSiH", "space_group": "P3m1", "property": "effective masses", "method": {"name": "r²SCAN without spin–orbit coupling or phonons, as the bare bands' conductivity masses, averaged over each edge's carriers at 300 K", "program": "The DFT code and BoltzTraP2 26.3.1", "known_error": "In our tests against HSE06 with spin–orbit coupling, r²SCAN's mean masses were 8% off for the electrons of 12 semiconductors and 13% off for the holes of nine, which were mostly too light."}, "notes": ["A carrier's mass is the harmonic mean over directions.", "The distance to the next band is the least at one k-point, among the states within 0.1 eV of the edge.", "Spin–orbit coupling on its heavy atoms can change the masses markedly.", "Spin–orbit coupling splits a degenerate valence top, and can make the holes' density-of-states mass lighter.", "The remaining notes are on the crystal's structure and ground state.", "Nearly all the compounds of Ra from which the hull is built are copies of like elements' compounds, so a missing competing phase is likelier than usual."], "caution": "Some of these results are doubtful; see the notes after them.", "values": {"electron_mass_mₑ": 0.33, "electron_masses_by_direction_mₑ": {"in the ab plane": 0.24, "along c": 1.1}, "electron_density_of_states_mass_mₑ": 1.4, "effective_density_of_conduction_states_at_300_K_per_cm3": 4.3e+19, "conduction_bottom_at": "M", "distance_to_the_next_conduction_band_eV": 1.2, "hole_mass_mₑ": 0.68, "hole_masses_by_direction_mₑ": {"in the ab plane": 0.51, "along c": 1.9}, "hole_density_of_states_mass_mₑ": 1.4, "effective_density_of_valence_states_at_300_K_per_cm3": 4.4e+19, "valence_top_at": "A", "distance_to_the_next_valence_band_eV": 0.0}, "structure": {"cell": {"a": 4.323, "c": 5.468}, "sites": [["Ra", "1a", 0, 0, 0], ["Ga", "1b", "1/3", "2/3", 0.4623], ["Si", "1c", "2/3", "1/3", 0.5436], ["H", "1b", "1/3", "2/3", 0.1472]], "relaxed_in": "r²SCAN", "starting_structure": "a calculated one, made by putting other elements into a structure from the Materials Project or the Crystallography Open Database, with its cell estimated from like compounds, by learned potentials and a fit to DFT's volumes"}, "ground_state": {"method": "r²SCAN", "program": "dft", "energy_above_hull_meV_per_atom": 16, "magnetic_order": "none"}, "notes_on_the_results": {"notes": ["Two bands meet at the valence top, to within 5 meV.", "With spin–orbit coupling the valence top is at H, so the holes' masses may differ from these.", "The remaining notes are on the crystal's structure and ground state.", "At its size, the gap in r²SCAN is typically 20 to 40% too narrow, by our tests, and can be under half the real one."]}, "run_times": {"this_property": ["r²SCAN single point with band energies, 6 runs (4 atoms, 288 k-points): from 7 s (bands at 2 k-points) to 31 s (bands at 320 k-points) on 4 vCPUs (Intel Xeon), summing to 1.9 min.", "BoltzTraP2, band interpolation and Boltzmann transport (4 atoms, 4 bands, 593 irreducible k-points): 11 s on 4 vCPUs (Intel Xeon).", "Together these used 8.5 vCPU-minutes."]}}